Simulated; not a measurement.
{"formula": "Mg3Pd2In2", "space_group": "R-3m", "property": "relaxed structure and formation energy", "method": {"name": "r²SCAN", "program": "dft", "known_error": "On alloys and other crystals with few anions or none in our tests, it missed measured formation enthalpies by 0.05 eV per atom and volumes by 1.5% on average. Its competing phases and elements may have used any of our builds. Put on one zero, their energies agreed within 0.13 meV per atom in nine of ten, but about one magnetic run in fifty ended in another state."}, "notes": ["The hull is built from a list of measured and predicted phases of these elements, in the same method. Most of those were relaxed by a learned potential and then loosely by DFT, which in a few left the potential's cell as it was.", "In our tests the cohesive energies of 22 transition metals missed by 0.4 eV per atom on average, and a compound carries its elements' errors in proportion.", "The states at the Fermi level are averaged over about 0.1 eV.", "A label such as Mg1 counts that element's sites, in the structure's order.", "The formation energy is relative to hcp Mg, fcc Pd (ferromagnetic in r²SCAN, unlike the real metal; the moments lower that metal by about 10 meV per Pd atom) and tetragonal In."], "structure": {"cell": {"a": 4.657, "c": 21.451}, "sites": [["Mg", "3a", 0, 0, 0], ["Mg", "6c", 0, 0, 0.1361], ["Pd", "6c", 0, 0, 0.2622], ["In", "6c", 0, 0, 0.4009]], "relaxed_in": "r²SCAN", "before_relaxation": {"source": "a calculated one from the Alexandria database", "space_group": "C2/m", "cell": {"a": 9.295, "b": 4.199, "c": 7.727, "beta": 113.05}, "sites": [["Mg", "2a", 0, 0, 0], ["Mg", "4i", 0.1286, 0, 0.4234], ["Pd", "4i", 0.3333, 0, 0.7917], ["In", "4i", 0.365, 0, 0.2032]]}}, "values": {"formation_energy_eV_per_atom": -0.503, "energy_above_hull_meV_per_atom": 0, "cohesive_energy_eV_per_atom": 3.09, "band_gap_eV": 0.0, "states_at_fermi_level_per_eV_per_atom": 0.26, "unenhanced_sommerfeld_coefficient_mJ_per_K2_per_mol_of_atoms": 0.62, "density_g_per_cm3": 6.37, "volume_Å3_per_atom": 19.18, "magnetic_order": "none", "dimensions_of_bonding": 3, "is_polar": false, "nearest_neighbours_Å": {"Pd–In": 2.69, "Mg–Pd": 2.7, "Mg–Mg": 2.92}, "neighbours": {"Mg1": "2 Mg at 2.92 Å, 6 In at 3.05 Å and 6 Pd at 3.09 Å", "Mg2": "4 Pd (1 at 2.70 and 3 at 3.03 Å), 4 Mg (1 at 2.92 and 3 at 2.99 Å) and 3 In at 3.06 Å", "Pd": "4 In (3 at 2.69 and 1 at 2.98 Å) and 7 Mg (1 at 2.70, 3 at 3.03 and 3 at 3.09 Å)", "In": "4 Pd (3 at 2.69 and 1 at 2.98 Å) and 6 Mg (3 at 3.05 and 3 at 3.06 Å)"}, "shortest_distances_of_other_pairs_Å": {"In–In": 3.95}, "lowest_mixture_of_other_formulas": [{"formula": "Mg2PdIn", "space_group": "P4/mmm", "share_of_atoms": 0.762, "formation_energy_eV_per_atom": -0.461, "structure_is_from": "Alexandria"}, {"formula": "MgPd2In2", "space_group": "P-3m1", "share_of_atoms": 0.238, "formation_energy_eV_per_atom": -0.617, "structure_is_from": "Alexandria"}], "energy_above_that_mixture_meV_per_atom": -5}, "notes_on_the_results": {"notes": ["DFT reaches this structure both by itself and after a learned potential has taken the relaxation's first steps. No distortion of lower symmetry was looked for, except any that an order of spins or orbitals brings, so the crystal may be unstable against one.", "The crystal's relaxation began in space group C2/m with 7 atoms in the primitive cell, and ended within 0.03 Å of the higher symmetry of space group R-3m.", "No other structure of this formula was found to lie lower.", "No moments survive from a start with parallel spins."]}, "run_times": {"relaxation_and_ground_state": ["The learned potential PET-MAD, first guess at the structure, which DFT may not use (7 atoms): 15 s on 4 vCPUs (AMD EPYC).", "r²SCAN single point, 4 runs (7 atoms): from 9 s (72 k-points, spin-polarised) to 14 s (240 k-points, spin-polarised, light settings) on 4 vCPUs (AMD EPYC), summing to 44 s.", "r²SCAN relaxation, 3 runs (7 atoms): from 9 s (288 k-points, 5 steps) to 19 s (726 k-points, 6 steps) on 16 vCPUs (AMD EPYC), summing to 40 s.", "r²SCAN relaxation, 2 runs (7 atoms): 16 s (108 k-points, 6 steps) and 26 s (120 k-points, 9 steps) on 4 vCPUs (AMD EPYC).", "r²SCAN single point with band energies (7 atoms, 375 k-points, bands at 429 k-points): 11 s on 16 vCPUs (AMD EPYC).", "Together these used 20 vCPU-minutes."]}}